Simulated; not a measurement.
{"formula": "Nb3Ir", "space_group": "Pm-3n", "property": "the elastic constants, and the bulk, shear and Young's moduli, in a hybrid", "method": {"name": "small strains in a hybrid, starting from the crystal as relaxed in PBE0", "program": "dft", "run_in": "PBE0", "as_run": ["The DFT code strained the relaxed crystal in PBE0. Its stresses are corrected for a coarse k-mesh by runs of r²SCAN. r²SCAN has next to no gap there, so that correction is rough. With unscreened exchange a metal's shear constants may be further off."], "in_general": "The crystal is strained slightly along each independent direction, in the hybrid that relaxed it and its own magnetic order. Each cell's atoms are relaxed on a coarse k-mesh, and r²SCAN's change of stress on a fine one corrects for that, except in a magnetic or correlated insulator, or where a strain nearly closes r²SCAN's gap. The moduli are Hill's means at 0 K. The DFT code relaxes the crystal and each strained cell's atoms, and gives the stresses. Our own scripts combine them and fit the constants.", "caveats": ["Those differ slightly, which adds to the error of any difference between the runs, and can by itself fail a check."]}, "caution": "Some of these results are doubtful; see the notes after them.", "values": {"bulk_modulus_in_GPa": 248, "shear_modulus_in_GPa": 130, "Young's_modulus_in_GPa": 333}, "structure": {"cell": {"a": 5.132}, "sites": [["Nb", "6c", 0.25, 0, 0.5], ["Ir", "2a", 0, 0, 0]], "relaxed_in": "PBE0", "starting_structure": "a measured one from the Crystallography Open Database"}, "notes_on_the_results": {"notes": ["The DFT code strained the relaxed crystal in PBE0. Its stresses are corrected for a coarse k-mesh by runs of r²SCAN. r²SCAN has next to no gap there, so that correction is rough. With unscreened exchange a metal's shear constants may be further off.", "Elastic constants in GPa (atoms relaxed under strains of about 2%): C₁₁ = 498, C₁₂ = 122, C₄₄ = 102.", "A polycrystal, by Hill's mean: bulk modulus 248 GPa, shear modulus 130 GPa, Young's modulus 333 GPa, Poisson's ratio 0.28.", "With 128 k-points on the coarse mesh in place of 125, the bulk and shear moduli are 246 and 127 GPa, and single strains' stiffnesses move by up to 3%.", "Held at the hybrid's lattice and not its own, and with its atoms relaxed, r²SCAN gives a bulk modulus of 243 GPa and a shear modulus of 113 GPa."], "on_the_method": {"caveats": ["With 128 k-points on the coarse mesh in place of 125, the bulk and shear moduli are 246 and 127 GPa, and single strains' stiffnesses move by up to 3%."]}}, "run_times": {"this_calculation": ["r²SCAN relaxation in a fixed cell for the elastic constants, 3 runs (8 atoms, 13×13×13 k-mesh): from 5 s (1 step) to 2.1 min (4 steps) on 16 vCPUs, summing to 2.9 min.", "PBE0 relaxation in a fixed cell for the elastic constants, 2 runs (8 atoms, 5×5×5 k-mesh, 3 steps): 88 s to 2.6 min each on 16 vCPUs.", "r²SCAN single point for the elastic constants, 4 runs (8 atoms): from 7 s (5×5×5 k-mesh) to 8 s (128 k-points) on 4 vCPUs (Intel Xeon), summing to 29 s.", "r²SCAN single point for the elastic constants, 2 runs (8 atoms, 13×13×13 k-mesh): 10 to 21 s each on 16 vCPUs.", "PBE0 single point for the elastic constants, 2 runs (8 atoms, 128 k-points): 36 to 68 s each on 16 vCPUs (AMD EPYC).", "Together these used 2.5 vCPU-hours."]}}